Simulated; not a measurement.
{"formula": "WMoO6", "space_group": "Amm2", "property": "spin–orbit splittings at the band edges", "method": {"name": "r²SCAN with spin–orbit coupling", "program": "dft", "known_error": "In our tests on 11 semiconductors with no atom heavier than tellurium, r²SCAN's split-off energies were typically 5% under the measured ones (in Carrier and Wei, arXiv:cond-mat/0403409), while its gaps are usually too narrow, and its spin splittings have had only one test against measurement (Sakano et al., arXiv:1205.3005)."}, "notes": ["The bands, and so the gap, were made self-consistent with spin–orbit coupling, with no atom moved.", "Coordinates of k are in the reciprocal axes of the conventional cell.", "The remaining notes are on the crystal's structure and ground state.", "The gap in r²SCAN is typically 20 to 30% too narrow, by our tests."], "structure": {"cell": {"a": 7.364, "b": 5.512, "c": 5.559}, "sites": [["W", "2a", 0, 0, 0], ["Mo", "2b", 0.5, 0, 0.1482], ["O", "4c", 0.2509, 0, 0.0694], ["O", "4d", 0, 0.2455, 0.7965], ["O", "4e", 0.5, 0.2444, 0.3425]], "relaxed_in": "r²SCAN", "starting_structure": "a calculated one from the Materials Project"}, "values": {"r²SCAN_gap_without_the_coupling_eV": 1.85, "r²SCAN_gap_with_the_coupling_eV": 1.79, "valence_top_at": "zone-boundary point k = (0, 0, 1)", "conduction_bottom_at": "near k = (0.01, 0, 0)", "valence_spin_splitting_meV": 0, "valence_spin_splitting_coefficient_α_eV_Å": "under 0.05", "conduction_spin_splitting_meV": 2, "conduction_spin_splitting_coefficient_α_eV_Å": 0.18}, "ground_state": {"method": "r²SCAN", "program": "dft", "energy_above_hull_meV_per_atom": 7, "magnetic_order": "none"}, "notes_on_the_results": {"notes": ["Without the coupling, neither edge is a threefold level that lies clear of the other bands, so no split-off energy is given.", "Spins at the valence edge: the band's two branches lie within 1 meV of each other. Near the zone-boundary point k = (0, 0, 1) they have no splitting that is linear in k, or one with a coefficient under 0.05 eV Å.", "Spins at the conduction edge: the band's two branches lie 2.4 meV apart. The edge lies 0.007 Å⁻¹ from Γ, where time reversal makes them meet, and under 1 meV lower than the band there. Near Γ they part by 2αk, with a linear coefficient α of 0.18 eV Å along [1 0 0] and next to nothing across it. The spins keep mostly to one axis, along [0 1 0]. Their component along it makes up 100% of their squared length, with each direction of k weighted by its splitting squared."]}, "run_times": {"this_property": ["r²SCAN+SOC single point with band energies (8 atoms, 72 k-points, with a search for the band edges): 40 s on 16 vCPUs (Intel Xeon)."]}}